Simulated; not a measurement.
{"what": "The least recoil energy that knocks NH off a surface, as in sputtering and in the ion step of plasma atomic layer etching", "surface": "β-Si₃N₄(0001) with 6.0 Si–H and 6.0 NH per nm²", "kick": "It's given to the group NH, led by its N, along the outward normal. All its atoms get the same velocity, whereas a real collision usually hits one. Of a recoil of the N alone, only 93% would be the motion of the group as a whole, so its threshold could be quite different.", "series": "Other records change the material, its ending, the modifier, its coverage, the kicked atoms or the angle.", "method": "Born–Oppenheimer molecular dynamics in plane-wave PAW DFT, with r²SCAN in VASP, a cutoff of 400 eV and no dipole correction. It has Γ alone, Gaussian smearing of 0.08 eV, whose free energy it follows, and the PAW files H, N and Si.", "search": "The kicked atoms are given one common velocity, and the rest start still, at 0 K. Velocity Verlet moves them on VASP's forces, with no thermostat and a time step that keeps each move under about 0.1 Å. As bonds stretch, the electrons are solved again from spin-polarised starts, and a lower state is taken. A trial near the threshold then goes back to about where that state became the lower. The energy that it still gains is added to the outward motion of the kicked atoms and their ligands. A trial ends once the leading atom has turned back, or has come clear, with whatever it carries, by 2.5 Å more than the covalent radii's sum and at least 4 Å, or by 0.8 Å less once it's over the whole slab and pulled by under 0.2 eV/Å. One that does neither in 1.6 ps or 700 steps, or that nears the slab's next image, counts as not leaving. One that is clear counts as leaving if it has energy to spare. That is its kinetic energy along the normal, less the binding that remains and the numerical drift of the total energy, of which a hot molecule, or one with atoms that weren't kicked, is charged only its rise's share. The binding comes from the slab and the fragment calculated apart, each neutral and as it stands. Kicks are tried until one that takes it off and one that doesn't lie within 6%. That assumes that a stronger kick never does less, which can fail where the atom runs into others or can take them with it. Where that seemed likely, a weaker kick was tried too.", "limits": "This is one site and one direction, and counts only the first flight. What leaves is taken to be neutral, and the electrons stay in their lowest state that was found. Their total spin is free to change, which a real flight may be too quick for, and would then cost more. There are no vibrations, which would spread the threshold, and no spin–orbit coupling, which would lower it for a heavy open-shell atom. It isn't the ion energy at which sputtering begins, since an ion passes on only part of its energy, and that has to be turned outwards.", "check_against_measurements": "Three thresholds in r²SCAN were checked against electron-beam damage. A threshold's largest part is the energy to free an atom, which was checked by 24 elements' cohesive energies, without zero-point or spin–orbit terms. In r²SCAN those are a mean of 0.36 eV (6%) off, and the differences between elements 0.51 eV (25%), of which 94% have the right sign. The three thresholds meet the marks that were set beforehand, and those differences miss theirs, of 20%. Neither check has a surface of this sort, so it's unchecked.", "slab": "H₃₆N₆₀Si₄₅, over 150 Å². The slab was cut from the bulk crystal, with five atomic planes. Its lowest layers are held at the bulk's places, and their cut bonds are capped with H. Its top was annealed with the learned potential PET-MAD-S 1.6, and r²SCAN+rVV10 then chose among several forms. The crystal's own narrow channels run straight through the slab, to its held back. Its lattice is r²SCAN+rVV10's, from our DFT code. Its free atoms were relaxed in r²SCAN in VASP, to a largest force of 0.03 eV/Å.", "threshold_in_r²SCAN": {"eV": 10.9, "between_eV": [10.63, 11.21], "found": "as the middle of those two kicks, to within 2.7%", "the_N_leaves_just_above_it_as": "NH", "ratio_to_the_frozen_removal_energy": 1.48}, "the_kicked_atoms": {"about": "In r²SCAN, before the kick. Bonds are judged by distance, up to 1.25 times the covalent radii's sum, but none is counted between a compound's cations, and only one for an H on a non-metal. Bader's charges scatter by about 0.1 e between like atoms.", "kicked_mass_Da": 15.0, "depth_of_the_N_under_the_highest_atom_Å": 1.22, "bonds_to_the_rest_Å": {"N–Si": [1.71, 1.72]}, "bonds_within_the_group_Å": {"N–H": [1.01]}, "Bader_charges_e": {"the_kicked_N": -1.98, "the_whole_group": -1.53, "mean_of_the_atoms_that_hold_it": {"Si": 3.03}}, "the_slab's_gap_on_these_k_points_eV": 4.6}, "frozen_removal_energy": {"about": "The energy to take the kicked atoms far away with every atom frozen, theirs and the slab's, as single points on the r²SCAN structure. The slab and the free atoms are each neutral, and each the lowest that a few starting spins led to. The other methods start from r²SCAN's electronic states, and only rVV10 has long-range dispersion. Nothing relaxes, so it's more than a desorption energy.", "eV": {"r²SCAN": 7.38, "r²SCAN+rVV10": 7.49, "PBEsol": 7.65, "RPBE": 6.7, "HSE06": 7.35}, "the_methods": "agree that it costs energy", "spread_eV": 0.95, "spread_%_of_r²SCAN's": 12.8, "moments_in_r²SCAN_μB": {"free NH": 2, "the slab that is left": 0.0}}, "trials_in_r²SCAN": [{"kick_eV": 10.63, "outcome": "the N turned back", "after_fs": 66, "steps_calculated": 73, "highest_rise_of_the_group's_centre_Å": 2.65, "gained_by_changes_of_spin_state_eV": 0.08, "drift_of_the_total_energy_%_of_the_kick": 0.8}, {"kick_eV": 11.21, "outcome": "NH leaves", "after_fs": 117, "steps_calculated": 119, "highest_rise_of_the_group's_centre_Å": 4.23, "kinetic_energy_along_the_normal_eV": 0.32, "binding_that_remains_eV": 0.0, "spare_eV": 0.28, "gained_by_changes_of_spin_state_eV": 0.05, "drift_of_the_total_energy_%_of_the_kick": 1.0}, {"kick_eV": 11.89, "outcome": "NH leaves", "after_fs": 71, "steps_calculated": 82, "highest_rise_of_the_group's_centre_Å": 4.36, "kinetic_energy_along_the_normal_eV": 1.79, "binding_that_remains_eV": -0.01, "spare_eV": 1.75, "gained_by_changes_of_spin_state_eV": 0.03, "drift_of_the_total_energy_%_of_the_kick": 0.7}, {"kick_eV": 13.29, "outcome": "NH leaves", "after_fs": 58, "steps_calculated": 59, "highest_rise_of_the_group's_centre_Å": 4.65, "kinetic_energy_along_the_normal_eV": 3.92, "binding_that_remains_eV": 0.03, "spare_eV": 3.82, "gained_by_changes_of_spin_state_eV": 0.1, "drift_of_the_total_energy_%_of_the_kick": 0.6}], "the_slowest_flight_that_left": {"about": "In r²SCAN, after the kick of 11.21 eV. The rise, the kinetic energy and the pull are along the normal, for the centre of mass of the kicked atoms with any ligands that hung on them, less any that have broken away. Their moment is that within the PAW spheres, which hold only part of it.", "columns": ["fs", "rise_Å", "kinetic_energy_eV", "the_cell's_potential_energy_eV", "pull_back_eV_per_Å", "moment_μB"], "rows": [[4.62, 0.54, 9.18, 2.01, 6.1, 0.0], [10.03, 1.06, 5.74, 5.0, 6.35, 0.0], [16.78, 1.57, 3.32, 6.39, 3.69, 0.44], [24.39, 2.0, 1.95, 7.16, 2.64, 0.5], [35.98, 2.51, 1.2, 8.3, 1.35, 0.9], [52.7, 3.02, 0.43, 9.42, 0.89, 1.04], [80.44, 3.5, 0.2, 8.69, -0.43, 1.23], [106.24, 4.0, 0.32, 7.86, -0.01, 1.27]], "hardest_pull_eV_per_Å": 6.7, "at_a_rise_of_Å": 0.8, "as_NH_comes_clear": {"angle_from_the_normal_deg": 52, "kinetic_energy_of_its_sideways_motion_eV": 0.53, "kinetic_energy_of_its_rotation_and_vibration_eV": 0.15, "kinetic_energy_of_the_slab_eV": 1.66, "largest_move_of_an_atom_of_the_slab_Å": 1.26}}, "tests_of_the_method": {"The frozen removal energy in r²SCAN on a shifted 2×2 mesh": {"eV": 7.38, "difference_eV": 0.0, "difference_%": 0.0}}, "structure": {"about": "In Å, with atoms counted from 0.", "cell": [[13.158, 0.0, 0.0], [-6.579, 11.395, 0.0], [0.0, 0.0, 22.2]], "symbols": ["Si", "Si", "Si", "Si", "Si", "Si", "Si", "Si", "Si", "N", "N", "N", "N", "N", "N", "N", "N", "N", "N", "N", "N", "Si", "Si", "Si", "Si", "Si", "Si", "Si", "Si", "Si", "N", "N", "N", "N", "N", "N", "N", "N", "N", "N", "N", "N", "Si", "Si", "Si", "Si", "Si", "Si", "Si", "Si", "Si", "N", "N", "N", "N", "N", "N", "N", "N", "N", "N", "N", "N", "Si", "Si", "Si", "Si", "Si", "Si", "Si", "Si", "Si", "N", "N", "N", "N", "N", "N", "N", "N", "N", "N", "N", "N", "Si", "Si", "Si", "Si", "Si", "Si", "Si", "Si", "Si", "N", "N", "N", "N", "N", "N", "N", "N", "N", "N", "N", "N", "H", "H", "H", "H", "H", "H", "H", "H", "H", "H", "H", "H", "H", "H", "H", "H", "H", "H", "H", "H", "H", "H", "H", "H", "H", "H", "H", "H", "H", "H", "H", "H", "H", "H", "H", "H"], "positions": [[1.52, 2.207, 3.197], [1.52, 9.804, 3.197], [8.099, 6.006, 3.197], [3.908, 4.011, 3.197], [10.487, 0.212, 3.197], [-2.672, 7.809, 3.197], [1.152, 5.177, 3.197], [7.731, 1.378, 3.197], [7.731, 8.975, 3.197], [2.193, 3.798, 3.197], [8.772, 0.0, 3.197], [-4.386, 7.597, 3.197], [-0.203, 9.989, 3.197], [6.376, 6.19, 3.197], [-0.203, 2.392, 3.197], [4.609, 2.426, 3.197], [4.609, 10.023, 3.197], [-1.97, 6.225, 3.197], [-4.406, 10.375, 3.197], [2.173, 6.577, 3.197], [8.752, 2.779, 3.197], [5.059, 1.591, 4.649], [5.059, 9.188, 4.649], [-1.52, 5.39, 4.649], [-3.908, 11.183, 4.649], [2.672, 7.384, 4.649], [9.251, 3.586, 4.649], [-1.152, 10.017, 4.649], [5.427, 6.218, 4.649], [-1.152, 2.42, 4.649], [4.386, 0.0, 4.649], [4.386, 7.597, 4.649], [-2.193, 3.798, 4.649], [0.203, 5.205, 4.649], [6.782, 1.406, 4.649], [6.782, 9.003, 4.649], [1.97, 1.372, 4.649], [1.97, 8.969, 4.649], [8.549, 5.171, 4.649], [4.406, 4.818, 4.649], [10.985, 1.02, 4.649], [-2.173, 8.617, 4.649], [1.509, 2.212, 6.094], [1.509, 9.808, 6.094], [8.088, 6.01, 6.094], [3.909, 4.0, 6.094], [10.488, 0.201, 6.094], [-2.67, 7.799, 6.094], [1.16, 5.184, 6.094], [7.739, 1.386, 6.094], [7.74, 8.983, 6.094], [2.193, 3.798, 6.11], [8.772, 0.0, 6.11], [-4.386, 7.597, 6.11], [-0.219, 9.989, 6.103], [6.36, 6.19, 6.103], [-0.219, 2.392, 6.103], [4.617, 2.413, 6.103], [4.617, 10.01, 6.103], [-1.962, 6.211, 6.103], [-4.398, 10.389, 6.103], [2.181, 6.59, 6.103], [8.76, 2.792, 6.103], [5.077, 1.591, 7.568], [5.077, 9.187, 7.568], [-1.502, 5.389, 7.568], [-3.916, 11.199, 7.568], [2.663, 7.4, 7.568], [9.242, 3.602, 7.568], [-1.161, 10.002, 7.568], [5.418, 6.204, 7.568], [-1.162, 2.405, 7.568], [4.386, 0.0, 7.684], [4.386, 7.597, 7.683], [-2.193, 3.799, 7.683], [0.213, 5.185, 7.533], [6.792, 1.387, 7.533], [6.792, 8.984, 7.533], [1.982, 1.391, 7.533], [1.981, 8.987, 7.534], [8.561, 5.189, 7.534], [4.384, 4.82, 7.533], [10.963, 1.021, 7.534], [-2.195, 8.618, 7.533], [1.561, 2.196, 9.008], [1.561, 9.793, 9.008], [8.141, 5.995, 9.008], [3.896, 4.053, 9.008], [10.475, 0.254, 9.008], [-2.682, 7.851, 9.008], [1.121, 5.147, 9.008], [7.7, 1.349, 9.008], [7.7, 8.945, 9.008], [2.193, 3.798, 9.158], [8.772, 0.0, 9.158], [-4.386, 7.597, 9.158], [-0.144, 9.959, 8.951], [6.435, 6.161, 8.951], [-0.144, 2.361, 8.951], [4.606, 2.493, 8.951], [4.605, 10.089, 8.951], [-1.973, 6.291, 8.951], [-4.463, 10.34, 8.951], [2.117, 6.541, 8.951], [8.695, 2.743, 8.951], [4.546, 1.866, 2.36], [4.546, 9.463, 2.36], [-2.033, 5.664, 2.36], [-3.89, 10.602, 2.359], [2.69, 6.803, 2.359], [9.268, 3.005, 2.359], [-0.657, 10.323, 2.36], [5.922, 6.525, 2.36], [-0.657, 2.727, 2.36], [1.971, 1.461, 2.0], [1.971, 9.058, 2.0], [8.55, 5.26, 2.0], [4.328, 4.775, 2.0], [10.907, 0.976, 2.0], [-2.251, 8.573, 2.0], [0.28, 5.159, 2.0], [6.859, 1.361, 2.0], [6.859, 8.958, 2.0], [4.555, 1.936, 9.798], [4.554, 9.532, 9.798], [-2.021, 5.735, 9.799], [-3.956, 10.576, 9.799], [2.623, 6.777, 9.799], [9.2, 2.981, 9.799], [-0.602, 10.281, 9.798], [5.978, 6.485, 9.797], [-0.602, 2.68, 9.799], [2.006, 1.397, 10.168], [2.006, 8.995, 10.168], [8.585, 5.196, 10.168], [4.365, 4.838, 10.168], [10.945, 1.039, 10.168], [-2.213, 8.636, 10.168], [0.207, 5.161, 10.168], [6.785, 1.363, 10.168], [6.786, 8.959, 10.168]], "held_atoms": [0, 1, 2, 3, 4, 5, 6, 7, 8, 9, 10, 11, 12, 13, 14, 15, 16, 17, 18, 19, 20, 21, 22, 23, 24, 25, 26, 27, 28, 29, 30, 31, 32, 33, 34, 35, 36, 37, 38, 39, 40, 41, 105, 106, 107, 108, 109, 110, 111, 112, 113, 114, 115, 116, 117, 118, 119, 120, 121, 122], "kicked_atoms": [96, 129], "direction_of_the_kick": [0, 0, 1], "moves_of_over_0.2_Å_by_the_end_of_the_trial_at_11.21_eV": {"Si 69": [0.2, 0.01, 0.08], "N 79": [0.09, -0.05, -0.21], "Si 85": [-0.48, 0.13, -0.56], "N 94": [-0.2, -0.13, -0.08], "N 96": [2.67, -0.35, 4.32], "H 124": [-0.41, -0.12, -0.08], "H 129": [4.05, -0.35, 3.06], "H 130": [0.01, 0.22, -0.06], "H 133": [-1.16, 0.17, -0.46], "H 136": [-0.29, -0.08, 0.15]}}, "run_times": ["r²SCAN relaxation in VASP (141 atoms): 366 s on 32 vCPUs (AMD EPYC).", "single point in VASP (r²SCAN), 7 runs (139 to 141 atoms): 72 to 334 s each on 32 vCPUs (AMD EPYC, Intel Xeon).", "single points of a free atom or molecule in VASP, in several spin states (r²SCAN), 4 runs (2 atoms): 44 to 73 s each on 16 vCPUs (AMD EPYC).", "a leg of a r²SCAN trajectory in VASP, 7 runs (141 atoms): 1,473 to 4,584 s each on 32 vCPUs (AMD EPYC, Intel Xeon).", "single points in VASP (r²SCAN, r²SCAN+rVV10, PBEsol, RPBE), 2 runs (139 to 141 atoms): 128 to 133 s each on 32 vCPUs (AMD EPYC).", "single points of a free atom or molecule in VASP, in several spin states (r²SCAN, r²SCAN+rVV10, PBEsol, RPBE) (2 atoms): 121 s on 16 vCPUs (AMD EPYC).", "r²SCAN single point in VASP, with Bader's charges by critic2 (141 atoms): 102 s on 32 vCPUs (AMD EPYC).", "single points in VASP (r²SCAN, HSE06), 2 runs (139 to 141 atoms): 463 to 702 s each on 32 vCPUs (AMD EPYC).", "single points of a free atom or molecule in VASP, in several spin states (r²SCAN, HSE06) (2 atoms): 131 s on 16 vCPUs (AMD EPYC)."]}